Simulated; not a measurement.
{"formula": "ZrGe2O6", "space_group": "P-31m", "property": "spin–orbit splittings at the band edges", "method": {"name": "r²SCAN with spin–orbit coupling", "program": "dft", "known_error": "In our tests on 11 semiconductors with no atom heavier than tellurium, r²SCAN's split-off energies were typically 5% under the measured ones (in Carrier and Wei, arXiv:cond-mat/0403409), while its gaps are usually too narrow, and its spin splittings have had only one test against measurement (Sakano et al., arXiv:1205.3005)."}, "notes": ["The bands, and so the gap, were made self-consistent with spin–orbit coupling, with no atom moved.", "The crystal has an inversion, which with time reversal keeps every level twofold, so no band's spins are split.", "Coordinates of k are in the reciprocal axes of the conventional cell.", "The remaining notes are on the crystal's structure and ground state.", "The gap in r²SCAN is typically 20 to 30% too narrow, by our tests."], "structure": {"cell": {"a": 4.871, "c": 4.579}, "sites": [["Zr", "1a", 0, 0, 0], ["Ge", "2d", "1/3", "2/3", 0.5], ["O", "6k", 0.3528, 0, 0.2736]], "relaxed_in": "r²SCAN", "starting_structure": "a calculated one, made by putting other elements into a structure from the Materials Project or the Crystallography Open Database and relaxing it with the learned potential PET-OMat"}, "values": {"r²SCAN_gap_without_the_coupling_eV": 4.15, "r²SCAN_gap_with_the_coupling_eV": 4.12, "valence_top_at": "near k = (0.29, 0, 0)", "conduction_bottom_at": "near k = (0.33, 0.33, 0.21)", "valence_spin_splitting_meV": 0, "valence_spin_splitting_coefficient_α_eV_Å": 0, "conduction_spin_splitting_meV": 0, "conduction_spin_splitting_coefficient_α_eV_Å": 0}, "ground_state": {"method": "r²SCAN", "program": "dft", "energy_above_hull_meV_per_atom": 35, "magnetic_order": "none"}, "notes_on_the_results": {"notes": ["Without the coupling, neither edge is a threefold level that lies clear of the other bands, so no split-off energy is given."]}, "run_times": {"this_property": ["r²SCAN+SOC single point with band energies (9 atoms, 5×5×5 k-mesh, with a search for the band edges over many further k-points): 6 s on 16 vCPUs (AMD EPYC)."]}}